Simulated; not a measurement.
{"material": "amorphous In₃₉Zn₃₆Sn₂₅ oxide", "nominal_atomic_percent": {"In": 15.95, "O": 59.1, "Sn": 10.22, "Zn": 14.72}, "how_its_cells_were_made": "The learned potential PET-MAD-S 1.6 cooled 6 melts of about 100 atoms (starting temperature 3400 to 4000 K) at 75 to 88 K/ps, with its pressure corrected to DFT's, to 45% of their starting temperature, and then to 300 K in a few ps. VASP, in r²SCAN+rVV10 without spin, then relaxed each glass's atoms and volume at 0 K. Springs kept the hot anions from pairing. So fast a quench leaves more disorder than a real glass has, and the composition may really crystallise or unmix.", "cell": "Number 2 of 6. One cell's values scatter about the glass's.", "atoms_in_the_cell": {"In": 16, "O": 58, "Sn": 10, "Zn": 14}, "structure": {"method": "A learned potential's quench, last relaxed in r²SCAN+rVV10 by our DFT code.", "cubic_cell_side_angstrom": 10.795, "positions_angstrom": {"In": [[9.17, 5.88, 0.65], [1.98, 6.83, 7.7], [2.36, 9.68, 9.69], [8.48, 5.02, 8.38], [1.65, 0.86, 1.22], [10.04, 0.88, 9.83], [1.4, 1.65, 6.96], [5.58, 5.41, 10.49], [3.02, 3.81, 1.27], [3.15, 2.01, 4.07], [9.96, 7.35, 5.06], [9.57, 2.76, 1.55], [7.77, 10.29, 1.77], [3.77, 10.28, 6.63], [4.59, 7.41, 5.56], [10.49, 9.66, 7.07]], "O": [[2.31, 5.57, 2.39], [0.35, 7.72, 6.78], [1.96, 4.86, 10.59], [10.17, 1.0, 6.17], [4.49, 3.61, 2.85], [0.2, 9.67, 4.97], [9.21, 10.1, 8.65], [2.02, 2.94, 5.51], [9.14, 0.83, 0.98], [8.9, 8.51, 1.34], [6.73, 4.29, 9.21], [2.42, 2.92, 8.5], [0.78, 5.08, 7.79], [3.19, 10.75, 2.68], [5.44, 9.59, 5.3], [1.94, 7.64, 9.58], [7.4, 3.51, 4.08], [0.19, 6.85, 0.7], [2.51, 0.19, 5.14], [5.76, 1.17, 9.64], [10.65, 2.34, 8.27], [1.64, 10.51, 7.85], [3.54, 8.39, 3.97], [3.14, 0.79, 10.52], [4.47, 6.2, 8.9], [4.54, 3.43, 10.66], [5.21, 1.38, 4.32], [6.31, 8.87, 2.58], [8.47, 4.17, 6.5], [4.25, 6.25, 1.0], [8.24, 1.78, 9.08], [4.26, 1.32, 7.36], [5.5, 3.88, 6.19], [3.6, 8.35, 7.22], [2.09, 8.58, 1.47], [8.2, 10.75, 3.82], [7.27, 0.88, 6.74], [6.3, 6.51, 6.62], [7.17, 6.43, 0.88], [8.65, 8.74, 6.08], [7.07, 9.88, 10.54], [10.05, 2.35, 3.56], [1.98, 2.48, 2.42], [9.66, 4.45, 10.0], [0.44, 10.52, 2.61], [0.03, 5.36, 4.82], [0.36, 7.79, 3.3], [9.81, 4.71, 2.23], [6.28, 9.22, 7.94], [0.58, 10.2, 10.73], [5.85, 0.63, 1.92], [3.17, 5.86, 6.22], [8.22, 6.3, 4.26], [8.28, 6.99, 9.02], [0.44, 2.37, 0.14], [5.56, 6.2, 4.04], [7.38, 3.08, 1.31], [4.26, 9.12, 10.21]], "Sn": [[6.89, 5.06, 5.29], [10.05, 0.51, 4.22], [4.94, 10.07, 3.39], [2.32, 6.74, 0.55], [6.17, 2.53, 2.82], [0.06, 8.75, 1.38], [7.24, 0.02, 8.67], [1.84, 9.39, 3.74], [4.02, 2.08, 9.25], [0.75, 3.82, 9.36]], "Zn": [[4.13, 5.79, 2.94], [7.35, 10.1, 5.51], [1.5, 4.71, 5.92], [7.67, 8.09, 10.49], [5.77, 2.0, 6.2], [9.42, 4.1, 4.24], [4.91, 8.07, 8.77], [0.54, 5.77, 2.97], [7.0, 7.07, 2.84], [8.88, 2.21, 7.13], [5.14, 10.58, 0.21], [7.57, 7.84, 7.4], [6.98, 2.68, 10.27], [4.72, 5.1, 7.4]]}}, "density": {"method": "The volume that VASP's r²SCAN+rVV10 gave after the learned potential's quench.", "known_error": "It was 4% from the measured density (root mean square) in 45 oxide glasses and dense films.", "g_per_cm3": 6.43}, "thermal_conductivity": {"method": "Calculated by the harmonic theory of Allen and Feldman, in r²SCAN+rVV10 without spin, by our plane-wave PAW DFT code. That relaxed the cell's atoms again at its volume, to 0.003 eV/Å, and found its force constants by perturbation theory, at 500 eV and Γ. They were interpolated to 4×4×4 wavevectors, with the long-ranged forces of the Born charges. A mode's diffusivity sums its couplings to the others by the heat flux, and we gave that sum's delta function a Gaussian's standard deviation of 1 meV, which is four spacings of the lower half of the modes. The modes have Bose–Einstein statistics, and the structure is frozen at every temperature. Anharmonicity, the long free paths of sound waves, any electrons' heat and a film's interfaces are left out.", "known_error": "It usually reads low, and it failed its check on films. For about 55 bulk oxide glasses at room temperature, it gave a median 0.8 of the measured value, and 0.65 to 1.1 for eight in ten. About a quarter of those were measured as diffusivities, which we multiplied by our own heat capacities. For 19 oxide and nitride films the median was 0.8 too, but that range was 0.5 to 1.6, and it predicted the changes between one laboratory's films no better than assuming none. In–Zn and In–Ga–Zn oxides read 0.45 to 0.75, and no oxide of Hf or Zr could be checked. Other temperatures are nearly unchecked, and the cold values can be much lower still, as Si₃N₄'s was at 100 K.", "at_300_k_w_per_m_k": 0.758, "along_x_y_and_z_at_300_k_w_per_m_k": [0.75, 0.761, 0.763], "by_temperature_w_per_m_k": {"100 K": 0.44, "150 K": 0.57, "200 K": 0.657, "250 K": 0.717, "300 K": 0.758, "400 K": 0.807, "500 K": 0.834, "600 K": 0.85}}, "dielectric_response": {"method": "Perturbation theory in r²SCAN+rVV10 by our DFT code, on a shifted 2×2×2 mesh, with the ions' part from the harmonic modes at Γ. One soft mode can dominate that part in a cell.", "known_error": "These weren't themselves checked against measurements. In 356 oxide cells both constants were a median 2% above those of a method in VASP, whose static constant erred by about 25% against measured oxides. That one was 1.6 to 1.8 times too high for five of nine films with much La or Zr, and only 0.4 to 0.6 of the four highest measured constants, those of Nb₂O₅, SrTa₂O₆, LaLuO₃ and a bismuth borate.", "electronic_dielectric_constant": 4.41, "static_dielectric_constant": 15.9, "mean_born_charges_e": {"In": 3.23, "O": -2.1, "Sn": 3.98, "Zn": 2.18}}, "run_times": ["r²SCAN+rVV10 relaxation, perturbation theory with a field and Allen–Feldman sums in our DFT code (98 atoms): 693 s on 16 vCPUs (AMD EPYC)."]}